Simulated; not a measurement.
{"formula": "Cu3ScS3", "space_group": "R-3", "property": "refractive index and optical absorption", "method": {"name": "r²SCAN by independent particles, moved to HSE06's gap, without excitons, local fields, phonons or spin–orbit coupling", "program": "dft", "known_error": "In our tests on 54 crystals with direct gaps over 1.2 eV, it missed the refractive index measured below the gap by 3% on average, while Abbe numbers were about a quarter too high, and absorption near the edge was often only half the measured."}, "notes": ["The onsets share the error of HSE06's gap. In our tests on 80 compounds of Cu or Ag, HSE06 missed the measured gap by 0.35 eV on average, and was usually too narrow.", "The remaining notes are on the crystal's structure and ground state.", "r²SCAN puts Cu's and Ag's filled d levels too high, so such a compound's gap is typically 0.6 to 1.1 eV too narrow, and can close."], "values": {"refractive_index_at_long_wavelengths": 3.0, "electronic_permittivity": 9.02, "refractive_index_at_589_nm": 3.55, "refractive_index_at_589_nm_by_polarisation": {"across c": 3.41, "along c": 3.82}, "birefringence_at_long_wavelengths": 0.186, "birefringence_at_589_nm": 0.414, "abbe_number": null, "onset_of_direct_absorption_at_1_per_μm_eV": 2.29, "onset_above_band_gap_eV": 0.33, "onset_of_direct_absorption_at_10_per_μm_eV": 2.57, "direct_absorption_at_589_nm_per_μm": 0, "efficiency_of_an_ideal_solar_cell_0.5_μm_thick_by_direct_absorption_percent": 14.0}, "structure": {"cell": {"a": 6.534, "c": 18.449}, "sites": [["Cu", "18f", 0.0001, 0.335, 0.1239], ["Sc", "6c", 0, 0, 0.3337], ["S", "18f", 0.0014, 0.3388, 0.9204]], "relaxed_in": "r²SCAN", "starting_structure": "a calculated one from the Materials Project"}, "ground_state": {"method": "r²SCAN", "program": "dft", "energy_above_hull_meV_per_atom": 10, "magnetic_order": "none"}, "notes_on_the_results": {"notes": ["Every transition is moved up by 0.85 eV, which makes the least direct gap 2.20 eV, as in HSE06. The band gap in HSE06 is 1.95 eV, and without phonons nothing is absorbed between the two.", "The transition across r²SCAN's least direct gap, at Γ, is weak: its Kane energy 2|p|²/m is 0.04 eV, as a mean over polarisations (0.06 across c and 0.00 along c). That is summed over the 2 transitions within about 0.03 eV of the lowest. The first transition at that point whose mean Kane energy is 1 eV or more lies 0.19 eV higher.", "Some polarisation reaches 1 per μm at 2.28 eV, and at 2.38 eV all of them do, a spread of 0.10 eV. By axis, it is first reached at 2.38 eV across c and 2.28 eV along c.", "Up to 9 eV, the mean ε₂, smoothed, has peaks of 11 at 3.0 eV and 13 at 3.7 eV.", "The mean index rises by 0.7311 from 656 to 486 nm, for an Abbe number of 3.5, which doesn't count, since the crystal absorbs at or near those wavelengths.", "Sunlight (AM1.5G) offers 15.6 mA/cm² above the band gap of 1.95 eV, of which a film 500 nm thick on a mirror, with no reflection at its front, absorbs 9.3 by direct transitions. With only the radiative loss of a perfect absorber with that gap, a film's efficiency would be 14.0%."]}, "run_times": {"this_property": ["HSE06 single point with band energies (14 atoms, 4×4×4 k-mesh, bands at 1 k-point): 35 s on 16 vCPUs (AMD EPYC).", "r²SCAN single point with independent-particle optics, 2 runs (14 atoms, 98 k-points): 20 s (1 k-point for the optics, 30 empty bands) and 5.2 min (57 empty bands) on 4 vCPUs (AMD EPYC).", "Together these used 32 vCPU-minutes."]}}